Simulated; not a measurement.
{"formula": "Zr2IrCu", "space_group": "Fm-3m", "property": "orbital make-up of the electronic states", "method": {"name": "r²SCAN, with Löwdin's projections of the states", "program": "our DFT code", "known_error": "In our tests on 61 crystals, our DFT code and VASP agreed within 0.05 eV on a centre and 1 point on a share nine times in ten, but another choice of orbitals often changes a share by 10 to 60% of itself, and typically moves a centre by 0.1 eV, or by 0.3 for an early metal's d and 0.7 for a metal's p."}, "notes": ["Our DFT code projects the states on free atoms' orbitals, made orthogonal by Löwdin's method, and our own script averages over energy, so counts and shares are approximate.", "A shell's centre is the mean energy of the middle 80% of its filled states, over all its element's atoms, and its marks are the means around their 10% and 90% points. Its count includes its share of the bonds, so a formally empty shell has one too.", "Energies are from the Fermi level, and states are counted down to −12 eV, or −17 for Zr 4d. A shell may have gaps between its marks, so its centre is a mean and needn't be a level. Weight in a distant band can pull a mark far out, and the centre too.", "Densities of states are of both spins, and are converged to about 5%, except beside narrow peaks and in dips. Those at the Fermi level are averaged over about 0.1 eV, so beside a steep edge they take in its tail.", "The rest of the states lies in shells that aren't named, such as most elements' outer s, or in no orbital, as between the atoms. Most metals' empty p shells aren't projected on, so their neighbours' counts and shares take in part of that weight.", "These states are calculated without spin–orbit coupling, which would split Ir 5d."], "caution": "The crystal's structure or ground state is in some doubt; see the notes after the results.", "values": {"filled_shells": {"Zr 4d": {"electrons_per_atom": 3.1, "centre_eV": -2.76, "lower_mark_eV": -5.0, "upper_mark_eV": -0.3}, "Ir 5d": {"electrons_per_atom": 7.9, "centre_eV": -3.51, "lower_mark_eV": -4.6, "upper_mark_eV": -2.0}, "Cu 3d": {"electrons_per_atom": 9.7, "centre_eV": -3.41, "lower_mark_eV": -4.3, "upper_mark_eV": -2.4}}, "states_at_the_fermi_level_per_eV_per_atom": 0.78, "mean_states_per_eV_per_atom_in_ranges_from_the_fermi_level": {"−1.5 to 0 eV": 0.61, "−0.3 to 0 eV": 0.74, "0 to 0.3 eV": 0.64, "0 to 1.5 eV": 1.12}, "shares_at_the_fermi_level_percent": {"Zr 4d": 64, "Ir 5d": 13, "Cu 3d": 5, "the rest": 18}, "states_at_the_fermi_level_per_eV_per_atom_of_its_element": {"Zr 4d": 1.0, "Ir 5d": 0.42, "Cu 3d": 0.17}}, "structure": {"cell": {"a": 6.557}, "sites": [["Zr", "8c", 0.25, 0.25, 0.25], ["Ir", "4a", 0, 0, 0], ["Cu", "4b", 0.5, 0.5, 0.5]], "relaxed_in": "r²SCAN", "starting_structure": "a calculated one from the Alexandria database"}, "ground_state": {"method": "r²SCAN", "program": "our DFT code", "energy_above_hull_meV_per_atom": 90, "magnetic_order": "none"}, "notes_on_the_results": {"notes": ["Within 1.5 eV of the Fermi level the density of states, per eV and atom and averaged over about 0.1 eV, is highest (1.76) at +1.30 eV. Within 1.5 eV of the Fermi level it is lowest (0.34) at the lower end of that range.", "The remaining notes are on the crystal's structure and ground state.", "The crystal lies 90 meV per atom above another structure of this formula, one from Alexandria in space group P2_1/m."]}, "run_times": {"this_property": ["Our DFT code, r²SCAN single point with density of states (4 atoms, 9×9×9 k-mesh, 17×17×17 k-mesh for the density of states): 13 s on 4 vCPUs (Intel Xeon)."]}}